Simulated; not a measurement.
{"formula": "CsTlHg2Se4", "space_group": "I222", "property": "band gap under pressure", "method": {"name": "r²SCAN+rVV10, from cells of slightly less and more volume with the shape and atoms relaxed, at 0 K", "program": "dft", "known_error": "In our tests of r²SCAN on nine mostly stiff crystals without moments, the gap's dE/d ln V was on average 1.0 eV from the measured one and its dE/dP 7 meV per GPa, though a soft crystal's error per GPa can be many times that."}, "notes": ["The slopes leave out spin–orbit coupling, which can change them.", "The remaining notes are on the crystal's structure and ground state.", "The gap in r²SCAN+rVV10 is typically 20 to 30% too narrow, by our tests."], "values": {"gap_slope_with_pressure_meV_per_GPa": -92.8, "gap_slope_with_log_volume_eV": 1.56, "least_direct_gap_slope_with_log_volume_eV": 1.37, "hydrostatic_bulk_modulus_GPa": 16.8}, "structure": {"cell": {"a": 6.952, "b": 8.431, "c": 9.127}, "sites": [["Cs", "2a", 0, 0, 0], ["Tl", "2c", 0, 0, 0.5], ["Hg", "4j", 0, 0.5, 0.1773], ["Se", "8k", 0.2218, 0.1822, 0.329]], "relaxed_in": "r²SCAN+rVV10", "starting_structure": "a calculated one from the Alexandria database"}, "ground_state": {"method": "r²SCAN+rVV10", "program": "dft", "energy_above_hull_meV_per_atom": 15, "band_gap_eV": 1.48, "band_gap_with_spin_orbit_eV": 1.42, "magnetic_order": "none"}, "notes_on_the_results": {"notes": ["With 2% less and more volume (steps of 0.02 in ln V), and the shape and atoms relaxed, the pressure changes by +0.36 and −0.32 GPa, which is a bulk modulus of 16.8 GPa. Each 1% of volume changes a by 0.06%, b by 0.34% and c by 0.60%.", "The r²SCAN+rVV10 gap changes by −33 meV when squeezed and by +29 meV when stretched, so dE/d ln V is 1.56 eV and dE/dP is −92.8 meV per GPa.", "The least direct gap changes by −29 meV when squeezed and by +26 meV when stretched, so its dE/d ln V is 1.37 eV and its dE/dP is −81.4 meV per GPa."]}, "run_times": {"this_property": ["r²SCAN+rVV10 relaxation in a fixed cell, 6 runs (8 atoms, 144 k-points): from 12 s (1 step) to 33 s (4 steps) on 16 vCPUs (Intel Xeon), summing to 2.0 min.", "r²SCAN+rVV10 single point with band energies, 3 runs (8 atoms, 45 k-points): from 24 s (bands at 38 k-points) to 30 s (bands at 39 k-points) on 4 vCPUs (Intel Xeon), summing to 84 s.", "Together these used 37 vCPU-minutes."]}}